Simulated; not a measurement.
{"formula": "CaNi9Zn2", "space_group": "P4/mbm", "property": "plasma frequency and Fermi velocity", "method": {"name": "r²SCAN", "program": "The DFT code and BoltzTraP2 26.3.1", "known_error": "In our tests on 28 metals, its plasma frequencies missed the measured ones by 13% in the median and were mostly too high, most of all in the magnets Fe and FeSn, at 1.7 and 2.6 times the measured."}, "notes": ["BoltzTraP2 interpolated the bands from 1179 irreducible k-points. The sums over the Fermi surface are at 300 K, without spin–orbit coupling. The plasma frequency is Drude's, unscreened. All electrons are taken to have one mean free path λ, which isn't calculated. Correlations that make electrons heavier are left out.", "These are the figures of the magnetic order that is given, and can change much with that order.", "The remaining notes are on the crystal's structure and ground state.", "r²SCAN can give a metal moments that are too large, or that the real one lacks, and can choose the wrong order."], "values": {"plasma_frequency_eV": 4.01, "rms_fermi_velocity_1e5_m_per_s": 3.55, "resistivity_times_mean_free_path_1e-16_ohm_m2": 15.0, "lowest_plasma_frequency_eV": 3.42, "highest_plasma_frequency_eV": 4.97, "resistivity_times_mean_free_path_along_best_axis_1e-16_ohm_m2": 8.88, "resistivity_times_mean_free_path_along_worst_axis_1e-16_ohm_m2": 22.8, "spin_polarisation_of_current_percent": 59}, "structure": {"cell": {"a": 8.009, "c": 4.679}, "sites": [["Ca", "2a", 0, 0, 0], ["Ni", "2c", 0, 0.5, 0.5], ["Ni", "8j", 0.0658, 0.2117, 0.5], ["Ni", "8k", 0.1779, 0.6779, 0.2417], ["Zn", "4g", 0.3819, 0.8819, 0]], "relaxed_in": "r²SCAN", "starting_structure": "a calculated one from the Alexandria database"}, "ground_state": {"method": "r²SCAN", "program": "dft", "energy_above_hull_meV_per_atom": 6, "magnetic_order": "ferromagnetic"}, "notes_on_the_results": {"notes": ["The plasma frequency is 3.42 eV in the ab plane and 4.97 along c, with a root mean square of 4.01.", "The resistivity times λ is 22.8 × 10⁻¹⁶ Ω m² in the ab plane and 8.88 along c, with a harmonic mean of 15.0.", "The mean plasma frequency is 3.58 eV for the majority spin and 1.81 eV for the minority spin, which add in squares. In these sums the two spins have 0.16 and 0.45 states per eV and atom, with root-mean-square velocities of 6.13 and 1.87 × 10⁵ m/s. With one relaxation time, the current's spin polarisation is 59%, in favour of the majority spin."]}, "run_times": {"this_property": ["r²SCAN single point with band energies, 20 runs (24 atoms, 300 k-points, spin-polarised): from 45 s (bands at 36 k-points) to 2.5 min (bands at 160 k-points) on 16 vCPUs, summing to 36 min.", "BoltzTraP2, band interpolation and Boltzmann transport, 5 runs (24 atoms, 31 bands): from 5 s (36 irreducible k-points) to 22 s (1,179 irreducible k-points) on 4 vCPUs (Intel Xeon), summing to 58 s.", "Together these used 9.6 vCPU-hours."]}}